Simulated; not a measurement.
{"formula": "Bi2O3", "space_group": "P31c", "property": "shifts of the vibrations at Γ with pressure", "method": {"name": "harmonic modes at Γ, from force constants by perturbation theory in r²SCAN, in cells with 2% less and more volume, with the shape and atoms relaxed", "program": "The DFT code, with our own scripts for the modes and their slopes", "known_error": "In our tests on 14 insulators without moments, half of 62 measured slopes, all under 10 cm⁻¹ per GPa, were met within 0.4, and nine in ten within 1.1."}, "notes": ["A Grüneisen parameter is −d ln ν/d ln V, and a slope is that times the frequency over the bulk modulus, both at zero pressure and 0 K.", "Under 50 cm⁻¹ neither a Grüneisen parameter nor a slope counts as a value, since a small error in the forces can change them much.", "In our tests, two codes' Grüneisen parameters differed by up to 0.15 for lines above 170 cm⁻¹, and mostly by up to 0.4 for those from 90 to 150, and none under 90 was compared. For a line near 90 cm⁻¹ that pressure softens fast, they were −5.9 and −4.4.", "Polar modes are taken at their transverse frequencies.", "The vibrations are calculated without spin–orbit coupling, which can shift them with such heavy atoms.", "The remaining notes are on the crystal's structure and ground state.", "With spin–orbit coupling a gap in r²SCAN is usually too narrow, so it needn't be nearer the real one than the gap without."], "caution": "Some of these results are doubtful; see the notes after them.", "values": {"highest_mode_slope_cm-1_per_GPa": -0.1, "highest_mode_gruneisen_parameter": -0.01, "least_gruneisen_parameter_of_modes_from_50_cm-1": -0.44, "modes": [{"frequency_cm-1": 17, "symmetry": "A2", "allowed_in": "neither Raman nor infrared", "gruneisen_parameter": null, "slope_cm-1_per_GPa": null, "kinetic_energy_and_motion": "Bi 90%"}, {"frequency_cm-1": 57, "symmetry": "E", "allowed_in": "Raman and infrared", "gruneisen_parameter": 1.2, "slope_cm-1_per_GPa": 1.6, "kinetic_energy_and_motion": "Bi 93%"}, {"frequency_cm-1": 64, "symmetry": "E", "allowed_in": "Raman and infrared", "gruneisen_parameter": 1.0, "slope_cm-1_per_GPa": 1.6, "kinetic_energy_and_motion": "Bi 96%"}, {"frequency_cm-1": 70, "symmetry": "E", "allowed_in": "Raman and infrared", "gruneisen_parameter": 1.3, "slope_cm-1_per_GPa": 2.2, "kinetic_energy_and_motion": "Bi 95%"}, {"frequency_cm-1": 79, "symmetry": "E", "allowed_in": "Raman and infrared", "gruneisen_parameter": 1.1, "slope_cm-1_per_GPa": 2.0, "kinetic_energy_and_motion": "Bi 86%"}, {"frequency_cm-1": 85, "symmetry": "A1", "allowed_in": "Raman and infrared", "gruneisen_parameter": 0.3, "slope_cm-1_per_GPa": 0.6, "kinetic_energy_and_motion": "Bi 97%"}, {"frequency_cm-1": 89, "symmetry": "A2", "allowed_in": "neither Raman nor infrared", "gruneisen_parameter": 0.8, "slope_cm-1_per_GPa": 1.8, "kinetic_energy_and_motion": "Bi 89%"}, {"frequency_cm-1": 102, "symmetry": "A2", "allowed_in": "neither Raman nor infrared", "gruneisen_parameter": 2.0, "slope_cm-1_per_GPa": 4.9, "kinetic_energy_and_motion": "Bi 81%, O 19%"}, {"frequency_cm-1": 108, "symmetry": "E", "allowed_in": "Raman and infrared", "gruneisen_parameter": 1.1, "slope_cm-1_per_GPa": 2.9, "kinetic_energy_and_motion": "Bi 87%"}, {"frequency_cm-1": 110, "symmetry": "E", "allowed_in": "Raman and infrared", "gruneisen_parameter": 0.5, "slope_cm-1_per_GPa": 1.3, "kinetic_energy_and_motion": "Bi 74%, O 26%"}, {"frequency_cm-1": 113, "symmetry": "A1", "allowed_in": "Raman and infrared", "gruneisen_parameter": 0.9, "slope_cm-1_per_GPa": 2.6, "kinetic_energy_and_motion": "Bi 89%"}, {"frequency_cm-1": 133, "symmetry": "A2", "allowed_in": "neither Raman nor infrared", "gruneisen_parameter": 0.9, "slope_cm-1_per_GPa": 2.8, "kinetic_energy_and_motion": "Bi 94%"}, {"frequency_cm-1": 138, "symmetry": "A1", "allowed_in": "Raman and infrared", "gruneisen_parameter": 1.1, "slope_cm-1_per_GPa": 3.6, "kinetic_energy_and_motion": "Bi 86%"}, {"frequency_cm-1": 139, "symmetry": "E", "allowed_in": "Raman and infrared", "gruneisen_parameter": 1.2, "slope_cm-1_per_GPa": 4.0, "kinetic_energy_and_motion": "Bi 88%"}, {"frequency_cm-1": 159, "symmetry": "E", "allowed_in": "Raman and infrared", "gruneisen_parameter": 0.3, "slope_cm-1_per_GPa": 1.3, "kinetic_energy_and_motion": "O 78%, Bi 22%"}, {"frequency_cm-1": 169, "symmetry": "E", "allowed_in": "Raman and infrared", "gruneisen_parameter": 1.0, "slope_cm-1_per_GPa": 4.1, "kinetic_energy_and_motion": "O 79%, Bi 21%"}, {"frequency_cm-1": 210, "symmetry": "E", "allowed_in": "Raman and infrared", "gruneisen_parameter": 0.34, "slope_cm-1_per_GPa": 1.7, "kinetic_energy_and_motion": "O 85%, Bi 15%"}, {"frequency_cm-1": 215, "symmetry": "A1", "allowed_in": "Raman and infrared", "gruneisen_parameter": 0.27, "slope_cm-1_per_GPa": 1.4, "kinetic_energy_and_motion": "O 87%; stretches Bi–O"}, {"frequency_cm-1": 240, "symmetry": "A2", "allowed_in": "neither Raman nor infrared", "gruneisen_parameter": 0.59, "slope_cm-1_per_GPa": 3.4, "kinetic_energy_and_motion": "O 87%"}, {"frequency_cm-1": 244, "symmetry": "A1", "allowed_in": "Raman and infrared", "gruneisen_parameter": -0.44, "slope_cm-1_per_GPa": -2.6, "kinetic_energy_and_motion": "O 83%, Bi 17%"}, {"frequency_cm-1": 245, "symmetry": "A2", "allowed_in": "neither Raman nor infrared", "gruneisen_parameter": 0.83, "slope_cm-1_per_GPa": 4.9, "kinetic_energy_and_motion": "O 75%, Bi 25%"}, {"frequency_cm-1": 254, "symmetry": "E", "allowed_in": "Raman and infrared", "gruneisen_parameter": 0.36, "slope_cm-1_per_GPa": 2.2, "kinetic_energy_and_motion": "O 92%"}, {"frequency_cm-1": 284, "symmetry": "E", "allowed_in": "Raman and infrared", "gruneisen_parameter": 0.65, "slope_cm-1_per_GPa": 4.5, "kinetic_energy_and_motion": "O 97%; stretches Bi–O"}, {"frequency_cm-1": 297, "symmetry": "E", "allowed_in": "Raman and infrared", "gruneisen_parameter": 0.2, "slope_cm-1_per_GPa": 1.4, "kinetic_energy_and_motion": "O 97%"}, {"frequency_cm-1": 326, "symmetry": "E", "allowed_in": "Raman and infrared", "gruneisen_parameter": 0.63, "slope_cm-1_per_GPa": 4.9, "kinetic_energy_and_motion": "O 99%; stretches Bi–O"}, {"frequency_cm-1": 338, "symmetry": "A2", "allowed_in": "neither Raman nor infrared", "gruneisen_parameter": 0.41, "slope_cm-1_per_GPa": 3.3, "kinetic_energy_and_motion": "O 100%"}, {"frequency_cm-1": 348, "symmetry": "E", "allowed_in": "Raman and infrared", "gruneisen_parameter": 0.73, "slope_cm-1_per_GPa": 6.1, "kinetic_energy_and_motion": "O 97%; stretches Bi–O"}, {"frequency_cm-1": 348, "symmetry": "A1", "allowed_in": "Raman and infrared", "gruneisen_parameter": 0.11, "slope_cm-1_per_GPa": 0.9, "kinetic_energy_and_motion": "O 98%; stretches Bi–O"}, {"frequency_cm-1": 383, "symmetry": "A1", "allowed_in": "Raman and infrared", "gruneisen_parameter": 0.77, "slope_cm-1_per_GPa": 7.1, "kinetic_energy_and_motion": "O 99%"}, {"frequency_cm-1": 441, "symmetry": "E", "allowed_in": "Raman and infrared", "gruneisen_parameter": 0.15, "slope_cm-1_per_GPa": 1.6, "kinetic_energy_and_motion": "O 96%; stretches Bi–O"}, {"frequency_cm-1": 457, "symmetry": "A2", "allowed_in": "neither Raman nor infrared", "gruneisen_parameter": 0.39, "slope_cm-1_per_GPa": 4.3, "kinetic_energy_and_motion": "O 99%; stretches Bi–O"}, {"frequency_cm-1": 461, "symmetry": "E", "allowed_in": "Raman and infrared", "gruneisen_parameter": 0.02, "slope_cm-1_per_GPa": 0.2, "kinetic_energy_and_motion": "O 97%; stretches Bi–O"}, {"frequency_cm-1": 463, "symmetry": "A1", "allowed_in": "Raman and infrared", "gruneisen_parameter": 0.32, "slope_cm-1_per_GPa": 3.5, "kinetic_energy_and_motion": "O 98%; stretches Bi–O"}, {"frequency_cm-1": 480, "symmetry": "A2", "allowed_in": "neither Raman nor infrared", "gruneisen_parameter": 0.21, "slope_cm-1_per_GPa": 2.5, "kinetic_energy_and_motion": "O 96%; stretches Bi–O"}, {"frequency_cm-1": 508, "symmetry": "A1", "allowed_in": "Raman and infrared", "gruneisen_parameter": -0.33, "slope_cm-1_per_GPa": -4.0, "kinetic_energy_and_motion": "O 96%; stretches Bi–O"}, {"frequency_cm-1": 543, "symmetry": "E", "allowed_in": "Raman and infrared", "gruneisen_parameter": 0.04, "slope_cm-1_per_GPa": 0.5, "kinetic_energy_and_motion": "O 96%; stretches Bi–O"}, {"frequency_cm-1": 560, "symmetry": "A2", "allowed_in": "neither Raman nor infrared", "gruneisen_parameter": 0.03, "slope_cm-1_per_GPa": 0.3, "kinetic_energy_and_motion": "O 97%; stretches Bi–O"}, {"frequency_cm-1": 566, "symmetry": "E", "allowed_in": "Raman and infrared", "gruneisen_parameter": -0.01, "slope_cm-1_per_GPa": -0.1, "kinetic_energy_and_motion": "O 97%; stretches Bi–O"}], "bulk_modulus_GPa": 42, "percent_change_of_axes_for_1_percent_of_volume": {"a": 0.33, "c": 0.34}}, "measured": ["Measured: bulk modulus 32.8 GPa (equation of state from high-pressure diffraction)."], "structure": {"cell": {"a": 7.803, "c": 6.087}, "sites": [["Bi", "2b", "1/3", "2/3", 0], ["Bi", "6c", 0.1435, 0.3413, 0.4979], ["O", "6c", 0.0807, 0.4922, 0.8005], ["O", "6c", 0.116, 0.867, 0.1173]], "relaxed_in": "r²SCAN", "starting_structure": "a calculated one from the Materials Project"}, "ground_state": {"method": "r²SCAN", "program": "dft", "energy_above_hull_meV_per_atom": 35, "magnetic_order": "none"}, "notes_on_the_results": {"notes": ["The line at 17 cm⁻¹ would turn imaginary within the range of volume, so its slope holds only close to the relaxed crystal.", "The lowest frequency is too near zero to tell whether the crystal would distort, since for such a vibration a real one under 20 cm⁻¹ can't be told from an imaginary one.", "A separate calculation of its harmonic spectrum, by frozen waves, found no imaginary mode at its own wavevectors.", "The remaining notes are on the crystal's structure and ground state.", "The crystal lies 35 meV per atom above another structure of this formula, a measured one (COD 1526458) in space group P2_1/c.", "Without spin–orbit coupling, a wide gap in r²SCAN of an oxide of Bi is typically within about 10% of the measured edge of absorption."]}, "run_times": {"this_property": ["r²SCAN relaxation in a fixed cell, 5 runs (20 atoms, 150 k-points): from 21 s to 41 s (both of those: 6 steps) on 16 vCPUs, summing to 2.2 min.", "r²SCAN DFPT Γ-point phonons with their ground state, 3 runs (20 atoms, 80 k-points): 78 s to 1.8 min each on 16 vCPUs (AMD EPYC), summing to 4.6 min.", "Together these used 1.8 vCPU-hours."]}}